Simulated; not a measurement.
{"formula": "InN", "space_group": "P6_3mc", "property": "an error bar on a formation energy", "method": {"name": "BEEF-vdW's ensemble, starting from the crystal as relaxed in r²SCAN", "program": "VASP 6.6.1", "settings": {"compare": "elements"}, "run_in": "BEEF-vdW", "as_run": ["Energies in BEEF-vdW, by VASP. Each spread is one standard deviation over its ensemble of functionals, with the structures and densities held.", "The crystal was relaxed again in BEEF-vdW, and its volume grew by 4.4%."], "by_quantity": ["formation energy: BEEF-vdW, with its ensemble's spread"], "in_general": "The crystal, its elements and competing phases are relaxed in BEEF-vdW, a trained functional with an ensemble of variants (Wellendorff et al., 2012). Of our 124 nonmagnetic compounds, 65% had a measured enthalpy within one spread. BEEF-vdW's formation enthalpies were 0.18 eV per atom too shallow for insulators, 0.12 for carbides, nitrides and borides, and about right for intermetallics. The spread misses errors that all variants share, as in NiO. VASP gives the energies, their parts, forces and stresses, and ASE makes the ensemble's members from the parts. Our own scripts step the structures to their minima, take differences between phases, and work out the members' spread and shares."}, "notes": ["Energies in BEEF-vdW, by VASP. Each spread is one standard deviation over its ensemble of functionals, with the structures and densities held.", "It wasn't set against any competing phase."], "values": {"formation_energy_in_BEEF-vdW_in_eV_per_atom": 0.15, "spread_of_the_formation_energy_over_BEEF-vdW's_ensemble_in_eV_per_atom": 0.139}, "structure": {"cell": {"a": 3.548, "c": 5.722}, "sites": [["In", "2b", "1/3", "2/3", 0], ["N", "2b", "1/3", "2/3", 0.3794]], "relaxed_in": "r²SCAN", "starting_structure": "a measured one from the Crystallography Open Database"}, "notes_on_the_results": {"notes": ["The crystal was relaxed again in BEEF-vdW, and its volume grew by 4.4%.", "Formation energy: 0.150 eV per atom, with a spread of 0.139, from tetragonal In (space group I4/mmm) and N₂ molecules."], "on_the_method": {"uncertainty_of_the_calculation": {"formation energy": "0.14 eV per atom"}}}, "run_times": {"this_calculation": ["VASP, BEEF-vdW single point (4 atoms, 100 k-points, light settings): 12 s on 16 vCPUs (AMD EPYC).", "The learned potential PET-OMat, finite-difference Hessian to precondition DFT's relaxation, 2 runs (4 atoms): 10 to 12 s each on 4 vCPUs (AMD EPYC).", "VASP, BEEF-vdW relaxation, 2 runs (4 atoms): 86 s (486 k-points, 4 steps) and 1.8 min (2,025 k-points, 3 steps) on 16 vCPUs (Intel Xeon).", "VASP, BEEF-vdW single point with its error ensemble, 3 runs: from 24 s (1 atom, 16×16×16 k-mesh) to 3.0 min (2 atoms, 1 k-point) on 16 vCPUs, summing to 4.2 min.", "Together these used 2.1 vCPU-hours."]}}